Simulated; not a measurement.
{"formula": "Ba2AgCuSe2F2", "space_group": "P-4m2", "property": "spin–orbit splittings at the band edges", "method": {"name": "r²SCAN with spin–orbit coupling", "program": "dft", "known_error": "In our tests on 11 semiconductors with no atom heavier than tellurium, r²SCAN's split-off energies were typically 5% under the measured ones (in Carrier and Wei, arXiv:cond-mat/0403409), while its gaps are usually too narrow, and its spin splittings have had only one test against measurement (Sakano et al., arXiv:1205.3005)."}, "notes": ["The bands, and so the gap, were made self-consistent with spin–orbit coupling, with no atom moved.", "The remaining notes are on the crystal's structure and ground state.", "r²SCAN puts Cu's and Ag's filled d levels too high, so such a compound's gap is typically 0.6 to 1.1 eV too narrow, and can close."], "values": {"r²SCAN_gap_without_the_coupling_eV": 1.73, "r²SCAN_gap_with_the_coupling_eV": 1.68, "valence_top_at": "Γ", "conduction_bottom_at": "Γ", "valence_spin_splitting_meV": 0, "valence_spin_splitting_coefficient_α_eV_Å": "under 0.05", "conduction_spin_splitting_meV": 0, "conduction_spin_splitting_coefficient_α_eV_Å": "under 0.05"}, "structure": {"cell": {"a": 4.302, "c": 9.312}, "sites": [["Ag", "1a", 0, 0, 0], ["Ba", "2g", 0, 0.5, 0.3354], ["Cu", "1b", 0.5, 0.5, 0], ["Se", "2g", 0, 0.5, 0.8316], ["F", "1c", 0.5, 0.5, 0.5], ["F", "1d", 0, 0, 0.5]], "relaxed_in": "r²SCAN", "starting_structure": "a calculated one from the Open Quantum Materials Database"}, "ground_state": {"method": "r²SCAN", "program": "dft", "energy_above_hull_meV_per_atom": 27, "magnetic_order": "none"}, "notes_on_the_results": {"notes": ["Without the coupling, neither edge is a threefold level that lies clear of the other bands, so no split-off energy is given.", "Spins at the valence edge: the band's two branches lie within 1 meV of each other. Near Γ they have no splitting that is linear in k, or one with a coefficient under 0.05 eV Å. The fit gives about 0.024, which is too small to be resolved here.", "Spins at the conduction edge: the band's two branches lie within 1 meV of each other. Near Γ they have no splitting that is linear in k, or one with a coefficient under 0.05 eV Å. The fit gives about 0.023, which is too small to be resolved here."]}, "run_times": {"this_property": ["r²SCAN+SOC single point with band energies (8 atoms, 64 k-points, with a search for the band edges over many further k-points): 31 s on 16 vCPUs (AMD EPYC)."]}}